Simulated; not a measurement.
{"formula": "SrLa2Mn2O7", "space_group": "I4/mmm", "property": "orbital make-up of the electronic states", "method": {"name": "r²SCAN+U (U = 1.7 eV on Mn), with Löwdin's projections of the states", "program": "our DFT code", "known_error": "In our tests on eleven compounds of Cr to Ni, VASP's U, which acts on other orbitals than our DFT code's, gave the d states 1 to 9 points more of the valence edge, in one made the lowest empty state another band's, and moved the d states' centre up by up to 0.4 eV and the anion's p down by up to 0.6 in the five where those were compared, while another choice of orbitals often changes a share by 10 to 60% of itself."}, "notes": ["Our DFT code projects the states on free atoms' orbitals, made orthogonal by Löwdin's method, and our own script averages over energy, so counts and shares are approximate.", "A shell's centre is the mean energy of the middle 80% of its filled states, over all its element's atoms, and its marks are the means around their 10% and 90% points. Its count includes its share of the bonds, so a formally empty shell has one too.", "What a shell has below the lowest energy that is counted, as in the 2s bands of N, O and F, is left out, so its count can be short.", "Energies are from the Fermi level, and states are counted down to −12 eV. A shell may have gaps between its marks, so its centre is a mean and needn't be a level. Weight in a distant band can pull a mark far out, and the centre too.", "The U lowers the filled states of the shell that it acts on and raises the empty ones, so these figures depend on its size.", "Densities of states are of both spins, and are converged to about 5%, except beside narrow peaks and in dips. Those at the Fermi level are averaged over about 0.1 eV, so beside a steep edge they take in its tail.", "The rest of the states lies in shells that aren't named, such as most elements' outer s, or in no orbital, as between the atoms. Most metals' empty p shells aren't projected on, so their neighbours' counts and shares take in part of that weight.", "The empty d shell of Sr is projected on for the shares, and not for the counts.", "The d shells of Sr and La are wide enough to take in part of the neighbours' states, so their weight in the filled states and at the Fermi level can be too high.", "The f shell of La is empty in the free atom, so its count is mixed in from other states, and its weight in the filled states and at the Fermi level depends much on the projection.", "The remaining notes are on the crystal's structure and ground state.", "r²SCAN+U can choose the wrong magnetic order, or give one to a crystal that really has none."], "caution": "The crystal's structure or ground state is in some doubt; see the notes after the results.", "values": {"filled_shells": {"La 5d": {"electrons_per_atom": 1.2, "centre_eV": -4.58, "lower_mark_eV": -6.3, "upper_mark_eV": -3.1}, "La 4f": {"electrons_per_atom": 0.2, "centre_eV": -3.75, "lower_mark_eV": -5.7, "upper_mark_eV": -2.7}, "Mn 3d": {"electrons_per_atom": 4.9, "centre_eV": -4.6, "lower_mark_eV": -6.7, "upper_mark_eV": -1.7}, "O 2p": {"electrons_per_atom": 5.0, "centre_eV": -4.24, "lower_mark_eV": -6.4, "upper_mark_eV": -2.6}}, "states_at_the_fermi_level_per_eV_per_atom": 0.08, "mean_states_per_eV_per_atom_in_ranges_from_the_fermi_level": {"−1.5 to 0 eV": 0.084, "−0.3 to 0 eV": 0.072, "0 to 0.3 eV": 0.098, "0 to 1.5 eV": 0.1}, "shares_at_the_fermi_level_percent": {"Mn 3d": 50, "O 2p": 41, "La 5d": 1, "La 4f": 1, "the rest": 7}, "states_at_the_fermi_level_per_eV_per_atom_of_its_element": {"Sr 4d": 0.002, "La 5d": 0.006, "La 4f": 0.004, "Mn 3d": 0.24, "O 2p": 0.057}}, "structure": {"cell": {"a": 3.895, "c": 20.612}, "sites": [["Sr", "2a", 0, 0, 0], ["La", "4e", 0, 0, 0.1808], ["Mn", "4e", 0, 0, 0.4044], ["O", "2b", 0, 0, 0.5], ["O", "4e", 0, 0, 0.2954], ["O", "8g", 0, 0.5, 0.1023]], "relaxed_in": "r²SCAN+U (U = 1.7 eV on Mn)", "starting_structure": "a guess, made by putting other elements into another crystal's structure, and relaxing or resizing it with learned potentials"}, "ground_state": {"method": "r²SCAN+U", "program": "our DFT code", "energy_above_hull_meV_per_atom": 5, "magnetic_order": "ferromagnetic", "kind_of_order_is_decided_in_this_method": false}, "notes_on_the_results": {"notes": ["Within 1.5 eV of the Fermi level the density of states, per eV and atom and averaged over about 0.1 eV, is highest (0.16) at −1.00 eV. It stays above half of that from −1.53 to −0.83 eV, which reaches beyond those 1.5 eV. Within 1.5 eV of the Fermi level it is lowest (0.047) at −0.50 eV.", "The remaining notes are on the crystal's structure and ground state.", "The magnetic order is undecided, since the lowest states are too close to rank with confidence.", "The Mn ions lie on a symmetry axis and, by a rough count from the net moment, may have their d level partly filled, and no run started from a Jahn–Teller distortion that alternates from ion to ion. So r²SCAN+U could have missed a gap that needs such a distortion, or an order of the orbitals or charges.", "The electrons with a U may settle in several states, and this is the lowest that a search found in this cell.", "The crystal comes out as a metal with its U, which suits insulators: a U favours moments, and an order of charges or orbitals that would open a gap can be missed."]}, "run_times": {"this_property": ["Our DFT code, r²SCAN+U single point with density of states, 2 runs (12 atoms, 9×9×9 k-mesh, 17×17×17 k-mesh for the density of states, spin-polarised): 63 to 75 s each on 16 vCPUs (AMD EPYC).", "Of these, the runs added for the analysis of the shells (methods run: r²SCAN+U) used 20 vCPU-minutes.", "Of these, the runs added for the analysis of the Fermi level (methods run: r²SCAN+U) used 17 vCPU-minutes.", "A calculation may also rest on runs that weren't added for it."]}}